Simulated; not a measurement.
{"step": "Al(C2H5)3I* → Al(C2H5)3* + I*", "face": "Al₃Ti(110)", "about": "Part of a network of reactions for the thermal atomic layer deposition of Al3Ti on itself. The slab was cut from the crystal at rev-vdW-DF2's lattice (a = 3.833, c = 8.610 Å), and is 8.1 Å thick, with its lowest 57% of atoms held and Al outermost. In rev-vdW-DF2 it had the lowest surface energy of 23 endings of 9 low-index faces that aren't polar, each in its smallest cell, at chemical potentials midway between those of the film's equilibria with its two neighbouring solids. In rev-vdW-DF2's tests of this slab with Cl, CO and an adatom, a finer k-mesh than the energies' moved an energy of adsorption by up to 0.03 eV (1.9%), a wider cell (where the site was the same) by 0.007 eV (0.5%), and more held layers by 0.07 eV (4.5%), where the percentages are of those energies' mean size.", "method": "Plane-wave PAW DFT in our DFT code. rev-vdW-DF2 made the structures and vibrations, from starts that learned potentials proposed, and r²SCAN+rVV10, optB88-vdW and RPBE are single points on those structures. optB88-vdW is close kin to rev-vdW-DF2, so their agreement shows little, and RPBE has no dispersion, so it binds large fragments too weakly. A star marks what is adsorbed. Each fragment is alone in its cell on a clean face, where a film that grows is crowded and rough. Energies are electronic, with no zero-point energy unless they say so. The slab is Al66Ti18, with its lowest 48 atoms held, in a cell of 1.40 nm² by 27.5 Å, with a dipole correction. Its k-mesh is 2×2 shifted for structures and 3×3 shifted for energies, which are extrapolated from a Gaussian smearing of 0.2 eV. Each energy had a search for lower electronic states. rev-vdW-DF2's also tested for a magnet, and the other methods have spin only where it found one. Wavenumbers are with the slab held still, so by the reduced mass the stretch of a bond to one of its atoms is too low, by up to about half where that atom is much the lighter. Reactants and products are each at their lowest found, and apart, from runs that aren't among those timed here. For a metal complex that any cycle doses, a whole silane, H2, O2, O3 and N2O, that is only among the forms in which it lands from the gas. Atoms count as bonded within 1.22 times the sum of their covalent radii plus 0.1 Å, and hollows of different stacking aren't told apart.", "search": "The learned potential PET-MAD began 18 scans and 40 guesses with the bonds half made, and refined the lowest, which it also tried at 24 other places. Another learned potential climbed from 32 copies of the lowest tops. DFT tried 3 of the lowest paths, and a lower one may exist. Moves between sites and conformers are taken to be faster than the step. One calculator jumped between all these structures, which is the likely cause of any warning on its trajectory's energy.", "known_errors": ["Against 15 barriers of small molecules on Ru, Rh, Ir and NiAl, derived from measurements (three are those of functionals that match molecular beams, one of them RPBE), the mean absolute error was 0.41 eV (46% of the mean size) in rev-vdW-DF2, 0.50 (55%) in r²SCAN+rVV10, 0.35 (39%) in optB88-vdW and 0.16 (18%) in RPBE. On average rev-vdW-DF2 put the 7 from the gas 0.56 eV (77%) too low, the 5 splittings on the surface 0.29 eV (31%) too low and the 3 recombinations 0.28 eV (22%) too high. In rev-vdW-DF2, 29 differences between them of over 0.2 eV (0.87 on average) were 58% off, and 86% had the right sign. So rev-vdW-DF2 missed our pass mark (0.2 eV and 25%, with differences under 50% off and 85% right in sign). RPBE met it. Trends between faces are barely tested. No measured case had a halogen, a precursor or a large ligand, or was on Mo or a silicide.", "In all 26 whole reactions that were checked against tabulated enthalpies (of metal halides, carbonyls and RuO₄), all four methods put the way from the gaseous precursor to the film too far uphill, by a mean 1.6 to 1.9 eV a molecule (47% to 57% of the mean size). Their spread doesn't show this error, and how it's shared among the steps is unknown.", "A random 162 steps were searched again on PET-MAD alone, about three times as hard and from another seed. In rev-vdW-DF2 its top was over 0.1 eV lower (about 14% of a typical barrier) in 24, and that much higher in 11. Only 10 of the lower ones were converged saddles that lead to the products, and those were at most 0.5 eV lower.", "As a test of the program alone, VASP made r²SCAN+rVV10 single points on the same structures for 1099 steps of smaller fragments without spin. Its barriers differed from our DFT code's by a mean 0.004 eV (0.6% of their mean size), and by at most 0.03."], "outcome": "On the lowest proposed path DFT couldn't converge this step's saddle, so the barrier is only an estimate, which may be too high or too low. The top is no stationary point: DFT relaxed it with its reacting coordinates held where PET-MAD's path was highest, and with springs on any other bond within the adsorbate that was about to part. Its distances from the slab were held too, as a first relaxation slid away from that point or was otherwise unsound. ", "in_rev-vdW-DF2": {"apart": {"Al(C2H5)3I*": "C to 1 Al; I to 1 Al", "I*": "I to 2 Al"}, "at_the_top": {"bonds_to_the_slab_Å": {"I23–Al(s)": [2.77, 2.84]}, "own_bonds_Å": {"Al1–C2": 2.0, "C2–C5": 1.54, "Al1–C9": 1.98, "C9–C12": 1.54, "Al1–C16": 1.97, "C16–C19": 1.54}, "bader_charge_e": -0.81, "bader_charges_e": {"Al1": 2.2, "C2": -0.68, "C5": 0.03, "C9": -0.67, "C12": 0.02, "C16": -0.67, "C19": 0.03, "I23": -0.69}, "work_function_eV": {"clean": 4.3, "with_it": 4.33}, "largest_move_of_a_slab_atom_Å": 0.07, "wavenumbers_cm-1": "8i 10 23 33 44 57 58 65 71 77 91 96 110 133 140 181 197 206 245 273 295 471 543 588 608 640 667 891 899 910 919 931 942 956 982 992 1146 1177 1179 1212 1217 1220 1351 1353 1359 1387 1390 1391 1431 1435 1444 1449 1452 1454 2869 2876 2880 2899 2903 2915 2917 2942 2943 2953 2956 2961 2962 2964 2982"}}, "notes": ["Al(C2H5)3* has no energy, as it relaxed to Al(C2H5)* + 2 C2H5*."], "run_times": ["a search for a fragment's poses with the learned potential PET-MAD (107 atoms): 923 s on 16 vCPUs (Intel Xeon).", "a search for a step's saddles with the learned potential PET-MAD (107 atoms): 2,432 s on 16 vCPUs (AMD EPYC).", "rev-vdW-DF2 search for a saddle and its ends in our DFT code, with the learned potential PET-MAD choosing the steps, 2 runs (107 atoms): 1,764 to 2,141 s each on 16 vCPUs (Intel Xeon).", "rev-vdW-DF2 relaxation of a slab in our DFT code (84 atoms): 22 s on 16 vCPUs (AMD EPYC).", "rev-vdW-DF2 single point on a slab in our DFT code, with a search for lower electronic states, 3 runs (84 to 107 atoms): 15 to 346 s each on 16 vCPUs (AMD EPYC, Intel Xeon).", "r²SCAN+rVV10 single point on a slab in our DFT code, with a search for lower electronic states, 2 runs (84 to 107 atoms): 85 to 230 s each on 16 vCPUs (AMD EPYC, Intel Xeon).", "optB88-vdW single point on a slab in our DFT code, with a search for lower electronic states, 2 runs (84 to 107 atoms): 29 to 141 s each on 16 vCPUs (AMD EPYC, Intel Xeon).", "RPBE single point on a slab in our DFT code, with a search for lower electronic states, 2 runs (84 to 107 atoms): 21 to 35 s each on 16 vCPUs (AMD EPYC).", "searches for saddles and their ends with a learned potential, and not DFT (107 atoms): 19 s on one shared H100.", "rev-vdW-DF2 relaxation of a held top in our DFT code, with the learned potential PET-MAD choosing the steps (107 atoms): 76 s on 16 vCPUs (AMD EPYC).", "rev-vdW-DF2 force constants of an adsorbate by finite differences in our DFT code, 4 runs (107 atoms): 482 to 869 s each on 16 vCPUs (AMD EPYC, Intel Xeon)."]}